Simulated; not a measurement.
{"formula": "FrGdTe2", "space_group": "R-3m", "property": "Mössbauer parameters", "of": {"nucleus": "155Gd"}, "method": {"name": "r²SCAN+rVV10", "program": "dft", "known_error": "In our tests its isomer shifts missed 17 measured ones by 0.02 mm/s on average, of a range of 0.7."}, "notes": ["The parameters are for atoms at rest. Velocities are for the γ ray of 86.5 keV. The coupling is eQVzz, for the ground level's tabulated quadrupole moment Q of +1270 mb (Stone, IAEA, INDC(NDS)-0833, 2021).", "The isomer shift is against a source in SmPd₃, from the density at the nucleus by a straight line that is fitted to the measured shifts of 17 sites. Thirteen of those sites are in closely related silicides, and none is in an oxide. In our tests on three metals, Vzz was 0.4 to 1.6 times the measured one.", "Spin–orbit coupling is left out, which can move the gradients at and beside Gd and Te. In our tests it moved some heavy elements' by next to nothing, and Bi's in Bi₂Se₃ by over half.", "The gradients are those of the magnetic state, whose order, uneven filling of the orbitals or slight distortion can give a site a gradient or an asymmetry that the structure's symmetry forbids.", "The remaining notes are on the crystal's structure and ground state.", "Nearly all the compounds of Fr from which the hull is built are copies of like elements' compounds, so a missing competing phase is likelier than usual.", "The gap in r²SCAN+rVV10 is typically 20 to 30% too narrow, by our tests.", "With spin–orbit coupling a gap in r²SCAN+rVV10 is usually too narrow, so it needn't be nearer the real one than the gap without.", "r²SCAN+rVV10 can choose the wrong magnetic order, or give one to a crystal that really has none."], "structure": {"cell": {"a": 4.547, "c": 27.097}, "sites": [["Fr", "3a", 0, 0, 0], ["Gd", "3b", 0, 0, 0.5], ["Te", "6c", 0, 0, 0.2296]], "relaxed_in": "r²SCAN+rVV10", "starting_structure": "a guess, made by putting other elements into another crystal's structure, with its cell estimated from like compounds, by learned potentials and a fit to DFT's volumes"}, "values": {"sites": {"Gd": {"isomer_shift_mm_per_s": 0.54, "quadrupole_coupling_mm_per_s": 0.54, "Vzz_1e21_V_per_m2": 1.23, "asymmetry": 0.05, "Vzz_axis": "along c"}}}, "ground_state": {"method": "r²SCAN+rVV10", "program": "dft", "energy_above_hull_meV_per_atom": 0, "magnetic_order": "antiferromagnetic"}, "notes_on_the_results": {"notes": ["No hyperfine field is given, since in our tests at Eu and Gd its contact part was 3 to 8 times the whole measured field."]}, "run_times": {"this_property": ["r²SCAN+rVV10 single point with electric field gradients (8 atoms, 128 k-points, spin-polarised): 24 s on 16 vCPUs (AMD EPYC)."]}}